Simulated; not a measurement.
{"formula": "Pb3Sb2Te2S4", "space_group": "R-3m", "property": "electric field gradients and quadrupole couplings", "method": {"name": "r²SCAN+rVV10", "program": "dft", "known_error": "In our tests on 74 crystals, 83 quadrupole couplings of various elements lay typically 10% from the measured ones, and within 25% four times in five, though small ones can be far off."}, "notes": ["The gradients are for atoms at rest. Vzz is the tensor's principal value of largest size. A coupling is the size of eQVzz/h, for the isotope's tabulated quadrupole moment Q (Stone, IAEA, INDC(NDS)-0833, 2021). A site's number counts its element's sites in the structure's order.", "Spin–orbit coupling is left out, which can move the gradients at and beside Pb, Sb and Te. In our tests it moved some heavy elements' by next to nothing, and Bi's in Bi₂Se₃ by over half.", "We haven't compared a gradient at Pb1 and Pb2 with measurement, so the known error doesn't cover it.", "The remaining notes are on the crystal's structure and ground state.", "The ground state's two gaps alone don't show whether spin–orbit coupling has inverted the bands.", "Without spin–orbit coupling, the gap in r²SCAN+rVV10 of a compound of Pb, Bi or Po can be far wider than the real one, as it is in PbTe and Bi₂Te₃.", "With spin–orbit coupling a gap in r²SCAN+rVV10 is usually too narrow, unless the bands are inverted, so it needn't be nearer the real one than the gap without."], "values": {"sites": {"Pb1": {"Vzz_1e21_V_per_m2": -0.28, "asymmetry": 0.0}, "Pb2": {"Vzz_1e21_V_per_m2": -0.22, "asymmetry": 0.0}, "Sb": {"Vzz_1e21_V_per_m2": -1.94, "asymmetry": 0.0, "Vzz_axis": "along c", "isotope": "121Sb", "quadrupole_coupling_size_MHz": 25.5, "highest_NQR_line_MHz": 7.65}, "Te": {"Vzz_1e21_V_per_m2": -2.67, "asymmetry": 0.0}, "S1": {"Vzz_1e21_V_per_m2": 0.31, "asymmetry": 0.0, "isotope": "33S", "quadrupole_coupling_size_MHz": 0.519, "highest_NQR_line_MHz": 0.259}, "S2": {"Vzz_1e21_V_per_m2": 0.25, "asymmetry": 0.0, "isotope": "33S", "quadrupole_coupling_size_MHz": 0.419, "highest_NQR_line_MHz": 0.21}}}, "structure": {"cell": {"a": 4.18, "c": 60.897}, "sites": [["Pb", "3a", 0, 0, 0], ["Pb", "6c", 0, 0, 0.2766], ["Sb", "6c", 0, 0, 0.4456], ["Te", "6c", 0, 0, 0.1927], ["S", "6c", 0, 0, 0.0848], ["S", "6c", 0, 0, 0.3617]], "relaxed_in": "r²SCAN+rVV10", "starting_structure": "a calculated one, made by putting other elements into a structure from the Materials Project or the Crystallography Open Database and relaxing it with the learned potential PET-OMat"}, "ground_state": {"method": "r²SCAN+rVV10", "program": "dft", "energy_above_hull_meV_per_atom": 9, "magnetic_order": "none"}, "notes_on_the_results": {"notes": ["By Löwdin's projections, Sb's p orbital along the axis of Vzz holds 0.87 electrons, and the two across it 0.86 each on average. These counts move charge from anions to cations, so they compare only between sites with like neighbours, and to about 0.03 electron. In our tests an imbalance of under 0.2 electron followed the gradient poorly."]}, "run_times": {"this_property": ["r²SCAN+rVV10 single point with electric field gradients (11 atoms, 169 k-points): 35 s on 4 vCPUs (Intel Xeon).", "r²SCAN+rVV10 single point (11 atoms, 169 k-points): 43 s on 4 vCPUs (Intel Xeon).", "Together these used 5.2 vCPU-minutes."]}}